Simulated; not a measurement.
{"formula": "ZnAlAsS", "space_group": "R3m", "property": "point defect", "of": {"defect": "F on S's site"}, "method": {"name": "HSE06 supercell at one k-point, with the atoms held where r²SCAN left them after a search in PBEsol, and corrected for its size", "program": "VASP 6.6.1, with our DFT code for the band gap and the permittivities, and pydefect 0.10.1 for the correction", "known_error": "Twenty donors' levels were 0.13 eV from measured ones on average, but the eight deeper than 0.1 eV were 0.3 off and the worst 1.2."}, "notes": ["Charges from +1 to −3 were calculated, in a supercell of 48 atoms whose images lie 10.4 Å apart. There, at one mean-value k-point, away from Γ, VASP relaxed 21 defect structures with PBEsol, and then, with r²SCAN, the best at each charge that the defect held. A relaxation stops, often at its first step in the second functional, once it is predicted to gain under 4 meV more in the first or 8 meV in the second, and that gain is counted. One that runs out of steps may have up to 50 meV left. The size correction (after Kumagai and Oba) uses a static permittivity of 9.5 to 9.9 by axis.", "Only the nearest neighbours are listed, so longer bonds may be left out.", "The remaining notes are on the crystal's structure and ground state.", "The gap in r²SCAN is typically 20 to 30% too narrow, by our tests."], "structure": {"cell": {"a": 3.932, "c": 19.068}, "sites": [["Zn", "3a", 0, 0, 0], ["Al", "3a", 0, 0, 0.4972], ["As", "3a", 0, 0, 0.8733], ["S", "3a", 0, 0, 0.3762]], "relaxed_in": "r²SCAN", "starting_structure": "a calculated one from the Alexandria database"}, "values": {"host_band_gap_eV": 2.27, "stable_charges": [1, -1], "transition_levels": [{"charges": "+1/-1", "above_valence_band_eV": 1.75, "below_conduction_band_eV": 0.52}]}, "ground_state": {"method": "r²SCAN", "program": "our DFT code", "energy_above_hull_meV_per_atom": 3, "magnetic_order": "none"}, "notes_on_the_results": {"notes": ["VASP then ran HSE06 on four of the defect's structures and on the perfect cell, with the atoms held. Those are the states that were stable in r²SCAN or might become so, and the hybrid hasn't tested any other charge. The valence-band top is the perfect cell's highest level, moved by r²SCAN's step from its k-point to the true top, and the gap of 2.3 eV is HSE06's by our DFT code.", "As the Fermi level rises through the gap, the defect's charge goes from +1 to −1. (+1/−1) lies 1.75 eV above the valence-band top and 0.52 eV below the conduction-band bottom. It takes more than one electron at once (negative U), and there the charge 0 lies 0.39 eV higher.", "Counting from the valence-band top, the study from r²SCAN's energies, in the same gap, has (+1/−1) at 1.64 eV.", "At a charge of +1, it has 1 Al at 1.74 Å, where S had 1 Al at 2.31 Å and 3 Zn at 2.41 Å (of which 3 Zn are now 2.64 to 3.35 Å away), and lies 0.5 Å off the site. At a charge of −1, it has 1 Al at 1.77 Å and 1 Zn at 2.11 Å, where S had 1 Al at 2.31 Å and 3 Zn at 2.41 Å (of which 2 Zn are now 2.98 Å away), and lies 1.1 Å off the site, and 2 Zn atoms have moved 0.7 to 0.9 Å off their sites."]}, "run_times": {"this_property": ["Our DFT code, r²SCAN single point (4 atoms, 108 k-points): 5 s on 4 vCPUs (AMD EPYC).", "Our DFT code, HSE06 single point (4 atoms, 108 k-points): 8 s on 16 vCPUs (AMD EPYC).", "Our DFT code, r²SCAN single point with band energies (4 atoms, 256 k-points, bands at 4 k-points): 6 s on 4 vCPUs (AMD EPYC).", "Our DFT code, r²SCAN DFPT Γ-point phonons, permittivity and Born charges with their ground state (4 atoms, 196 k-points, further k-points of its own for the field's response): 27 s on 4 vCPUs (AMD EPYC).", "pydefect, finite-size charge corrections, 24 runs: 2 to 4 s each on 4 vCPUs, summing to 52 s.", "Its runs, timed or not, include those on the perfect crystal, and the semilocal search for the defect's structures."]}}